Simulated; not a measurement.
{"material": "amorphous Sb₂₇Ga₁₇Te₅₀Se₆", "nominal_atomic_percent": {"Ga": 17.0, "Sb": 27.0, "Se": 6.0, "Te": 50.0}, "how_its_cells_were_made": "A learned potential (a NEP) cooled 6 melts of about 100 atoms (starting temperature 1200 K) at 0.7 K/ps, under 0.3 GPa, and another, PET-MAD, annealed them. VASP, in r²SCAN+rVV10 without spin, then relaxed each glass's atoms and volume at 0 K. The melts were cooled under a load, which was chosen to bring six trial glasses near their measured densities. So fast a quench leaves more disorder than a real glass has, and the composition may really crystallise or unmix.", "cells": 6, "density": {"method": "The volume that VASP's r²SCAN+rVV10 gave after the learned potential's quench.", "known_error": "It was about 4% under the measured density in 32 chalcogenide glasses and films.", "g_per_cm3": 5.58}, "thermal_conductivity": {"method": "Calculated by the harmonic theory of Allen and Feldman, in r²SCAN+rVV10 without spin, by our plane-wave PAW DFT code. That relaxed each cell's atoms again at its volume, to 0.003 eV/Å, and found its force constants by perturbation theory, at 420 eV and Γ. They were interpolated to 4×4×4 wavevectors, with the long-ranged forces of the Born charges. Those forces are left out in cell 4, where the filled and empty levels at that k-point, which may be a defect's, lie within 0.5 eV, and the levels there are smeared by 0.05 eV. A mode's diffusivity sums its couplings to the others by the heat flux, and we gave that sum's delta function a Gaussian's standard deviation of 0.29 to 0.31 meV, which is four spacings of the lower half of the modes. The modes have Bose–Einstein statistics, and the structure is frozen at every temperature. Anharmonicity, the long free paths of sound waves, any electrons' heat and a film's interfaces are left out.", "known_error": "It usually reads low, and it failed its check on changes. For about 35 chalcogenide glasses and films at room temperature, it gave a median of about 0.75 of the measured value, and 0.6 to 1.15 for eight in ten. Most bulk selenides read about 0.7, as did Ge₂Sb₂Te₅, the best-measured film, while one laboratory's films and two Te-rich glasses mostly read high. It followed the changes among bulk Ge–Ga–Se glasses, but among like tellurides it did worse than assuming none. Other temperatures are unchecked, and many such glasses soften or crystallise below 600 K.", "numerical_tests": "In tests on about ten chalcogenide cells, another k-point moved the value at 300 K by up to 4%, and the recommended 500 eV by about 1% at most. Leaving out the Born charges' forces lowered it by 2 to 6%. VASP's force constants, with our own sum, gave 7% more in one cell. Twice the atoms moved GeSe₂'s by −1 ± 3%.", "cautions": ["Some of these results are doubtful; see the notes after them."], "at_300_k_w_per_m_k": 0.149, "its_standard_error_over_the_cells": 0.007, "by_cell_at_300_k_w_per_m_k": {"1": 0.146, "2": 0.173, "3": 0.143, "4": 0.162, "5": 0.13, "6": 0.137}, "thermal_diffusivity_at_300_k_mm2_per_s": 0.124, "by_temperature_w_per_m_k": {"100 K": 0.139, "150 K": 0.145, "200 K": 0.147, "250 K": 0.148, "300 K": 0.149, "400 K": 0.149, "500 K": 0.149, "600 K": 0.15}, "notes_on_the_results": {"cautions": ["In cells 2 and 4, some interpolated modes away from Γ are imaginary, and are left out.", "In cell 2, halving or doubling the Gaussian changes the value at 300 K by 10%.", "In cell 2, halving or doubling the Gaussian changes the value at 100 K by 11%."]}}, "minimum_thermal_conductivity": {"method": "Cahill and Pohl's formula, for comparison, with the speeds of sound from Voigt's averages of VASP's r²SCAN+rVV10 elastic constants. For those a learned potential proposed how the ions follow a strain.", "known_error": "It reads high. For about 35 chalcogenides, the value at 300 K was a median 1.3 times the measured one, and 1.1 to 2.1 for eight in ten. Such cells' Young's moduli average about 14% under the measured ones, so the speeds are probably a little low.", "longitudinal_and_transverse_speeds_km_per_s": [2.31, 1.22], "at_300_k_w_per_m_k": 0.25, "at_high_temperature_w_per_m_k": 0.25}, "thermodynamics": {"method": "Our harmonic sums over the same r²SCAN+rVV10 modes of our DFT code, at constant volume.", "known_error": "They weren't checked against measurements. They leave out anharmonicity, expansion, the glass transition and the configurational entropy.", "heat_capacity_j_per_g_k": {"100 K": 0.176, "150 K": 0.198, "200 K": 0.207, "250 K": 0.211, "300 K": 0.214, "400 K": 0.217, "500 K": 0.218, "600 K": 0.219}, "vibrational_entropy_at_300_k_j_per_k_and_mole_of_atoms": 47.0, "zero_point_energy_mev_per_atom": 19.9}, "vibrations": {"method": "Our sums over the same harmonic r²SCAN+rVV10 modes and Allen–Feldman diffusivities of our DFT code, with the cells pooled. A participation ratio is 1 where all atoms share a mode's energy equally.", "known_error": "They weren't checked against measurements. In four cells of various glasses, VASP's wavenumbers agreed within about 5 cm⁻¹ (root mean square). So small a cell describes the lowest band poorly, and overstates a localised mode's participation ratio.", "columns": ["per cent of the modes", "their mean diffusivity in mm²/s", "per cent of the conductivity at 300 K", "their mean participation ratio at Γ", "per cent of the infrared intensity at Γ, by the Born charges of cells 1, 2, 3, 5 and 6"], "by_wavenumber_per_cm": {"0 to 20": [2.9, 0.558, 13.3, 0.32, 1.3], "20 to 40": [11.0, 0.287, 26.1, 0.47, 4.4], "40 to 60": [15.1, 0.198, 24.7, 0.49, 6.6], "60 to 80": [14.2, 0.145, 16.9, 0.46, 8.9], "80 to 100": [9.9, 0.095, 7.7, 0.34, 9.2], "100 to 120": [5.8, 0.053, 2.5, 0.17, 11.3], "120 to 140": [9.0, 0.047, 3.4, 0.23, 12.1], "140 to 160": [10.3, 0.036, 2.9, 0.19, 10.4], "160 to 180": [7.5, 0.02, 1.2, 0.13, 9.1], "180 to 200": [4.6, 0.016, 0.6, 0.08, 7.1], "200 to 220": [4.6, 0.014, 0.5, 0.07, 9.0], "220 to 240": [3.1, 0.011, 0.3, 0.05, 6.4], "240 to 260": [1.3, 0.004, 0.0, 0.04, 3.1], "260 to 280": [0.5, 0.001, 0.0, 0.03, 1.2], "280 to 300": [0.1, 0.0, 0.0, 0.02, 0.0]}}, "dielectric_response": {"method": "Perturbation theory in r²SCAN+rVV10 by our DFT code, on one shifted k-point, with the ions' part from the harmonic modes at Γ. One soft mode can dominate that part in a cell, so these are medians over cells 1, 2, 3, 5 and 6.", "known_error": "These weren't checked against measurements, and defect levels in a quenched cell's gap can inflate them. In 99 chalcogenide cells the electronic constant was a median 6% above that of a method in VASP, and the static one 9%. In cells 1, 2, 3, 5 and 6, the program warned that the k-points may be too few for this response.", "electronic_dielectric_constant": 14.8, "static_dielectric_constant": 37.1, "mean_born_charges_e": {"Ga": 2.46, "Sb": 2.38, "Se": -2.41, "Te": -1.86}}, "run_times": ["r²SCAN+rVV10 relaxation, perturbation theory with a field and Allen–Feldman sums in our DFT code, 5 runs (100 atoms): 4,063 to 4,368 s each on 16 vCPUs (AMD EPYC).", "r²SCAN+rVV10 relaxation, perturbation theory and Allen–Feldman sums in our DFT code (100 atoms): 4,942 s on 16 vCPUs (AMD EPYC)."]}